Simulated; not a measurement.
{"formula": "UNp5S6", "space_group": "C2/m", "property": "band gap", "method": {"name": "HSE06, without phonons or spin–orbit coupling", "program": "dft", "known_error": "In our tests HSE06 left no gap in two magnets that are measured to have one of about 1 eV or more."}, "notes": ["The calculation keeps the crystal's symmetry, so it could miss a gap that needs orbitals or charges to order, or atoms to pair.", "The remaining notes are on the crystal's structure and ground state.", "A partly filled 5f shell has several states in r²SCAN, and a calculation can end in one that is up to 0.1 eV per atom above the lowest, with another gap and another ranking of the magnetic orders. In our tests, r²SCAN's volumes for metals with moments on uranium, plutonium or americium ran from 6% too small to 15% too large.", "The ground state's moments on uranium and neptunium are the spins alone, without the orbital moments that spin–orbit coupling brings. The real moments on uranium and neptunium, and their order, may be quite different, and in many such metals they vanish.", "DFT can miss strong correlation in the 5f bands of uranium and neptunium, so the real states at the Fermi level may be quite different.", "r²SCAN can give a metal moments that are too large, or that the real one lacks, and can choose the wrong order."], "caution": "The crystal's structure or ground state is in some doubt; see the notes after the results.", "structure": {"cell": {"a": 6.891, "b": 12.047, "c": 6.895, "beta": 109.86}, "sites": [["U", "2a", 0, 0, 0], ["Np", "2d", 0, 0.5, 0.5], ["Np", "4g", 0, 0.3346, 0], ["Np", "4h", 0, 0.1664, 0.5], ["S", "4i", 0.2494, 0, 0.7492], ["S", "8j", 0.2497, 0.167, 0.2502]], "relaxed_in": "r²SCAN", "starting_structure": "a calculated one from the Alexandria database"}, "values": {"band_gap_eV": 0.0}, "ground_state": {"method": "r²SCAN", "program": "dft", "energy_above_hull_meV_per_atom": 0, "band_gap_eV": 0.0, "band_gap_with_spin_orbit_eV": 0.0, "magnetic_order": "antiferromagnetic"}, "notes_on_the_results": {"notes": ["The remaining notes are on the crystal's structure and ground state.", "In its magnetic order, a distortion strains the crystal by up to 1.1% and shifts atoms by up to 0.03 Å, which is averaged out in the structure that is given."]}, "run_times": {"this_property": ["HSE06 single point with band energies (24 atoms, 18 k-points, bands at 16 k-points, spin-polarised): 2.3 h on 32 vCPUs (Intel Xeon).", "PBEsol+U single point, with its SCF unconverged, 2 runs (24 atoms, 8 k-points, spin-polarised): 11 to 21 min each on 4 vCPUs (AMD EPYC).", "PBEsol+U single point (24 atoms, 8 k-points, spin-polarised): 7.7 min on 16 vCPUs (AMD EPYC).", "PBEsol+U single point, 2 runs (24 atoms, 8 k-points, spin-polarised): 45 to 78 s each on 4 vCPUs (AMD EPYC).", "PBEsol+U search for the lowest filling of the orbitals (24 atoms, 8 k-points, spin-polarised, light settings): 8.2 min on 16 vCPUs (Intel Xeon).", "HSE06 single point with band energies, with its SCF unconverged, 6 runs (24 atoms, 18 k-points, bands at 16 k-points, spin-polarised): 4.6 to 9.6 min each on 32 vCPUs (AMD EPYC), summing to 41 min.", "Together these used 101 vCPU-hours."]}}